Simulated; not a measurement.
{"formula": "Y9In3C2", "space_group": "P-3m1", "property": "electric field gradients and quadrupole couplings", "method": {"name": "r²SCAN", "program": "dft", "known_error": "In our tests on 74 crystals, 83 quadrupole couplings of various elements lay typically 10% from the measured ones, and within 25% four times in five, though small ones can be far off."}, "notes": ["The gradients are for atoms at rest. Vzz is the tensor's principal value of largest size. A coupling is the size of eQVzz/h, for the isotope's tabulated quadrupole moment Q (Stone, IAEA, INDC(NDS)-0833, 2021). A site's number counts its element's sites in the structure's order.", "Spin–orbit coupling is left out, which can move the gradients at and beside In. In our tests it moved some heavy elements' by next to nothing, and Bi's in Bi₂Se₃ by over half."], "caution": "Some of these results are doubtful; see the notes after them.", "values": {"sites": {"Y1": {"Vzz_1e21_V_per_m2": -20.4, "asymmetry": 0.01}, "Y2": {"Vzz_1e21_V_per_m2": -11.3, "asymmetry": 0.01}, "In1": {"Vzz_1e21_V_per_m2": -0.03}, "In2": {"Vzz_1e21_V_per_m2": -0.02}, "C": {"Vzz_1e21_V_per_m2": 0.08, "asymmetry": 0.0}}}, "structure": {"cell": {"a": 6.94, "c": 8.508}, "sites": [["Y", "3e", 0.5, 0, 0], ["Y", "6i", 0.1704, 0.8296, 0.3287], ["In", "1a", 0, 0, 0], ["In", "2d", "1/3", "2/3", 0.6663], ["C", "2d", "1/3", "2/3", 0.1718]], "relaxed_in": "r²SCAN", "starting_structure": "a calculated one from the Alexandria database"}, "ground_state": {"method": "r²SCAN", "program": "dft", "energy_above_hull_meV_per_atom": 1, "magnetic_order": "none"}, "notes_on_the_results": {"notes": ["By Löwdin's projections, In1's p orbital along the axis of Vzz holds 0.95 electrons, and the two across it 0.92 each on average; In2's p orbital along the axis of Vzz holds 0.92 electrons, and the two across it 0.93 each on average. These counts move charge from anions to cations, so they compare only between sites with like neighbours, and to about 0.03 electron. In our tests an imbalance of under 0.2 electron followed the gradient poorly.", "At Y1, Y2 and C, a coarser mesh of k-points may change the gradient by up to a quarter, or by 0.04 × 10²¹ V/m² where it is small.", "At In1 the asymmetry comes out as 0.00, with Vzz along c, and 115In's coupling and highest NQR line as 0.587 and 0.098 MHz. Only Vzz is given as a value, and it shows only that the gradient is near zero, since in a metal so small a one may be mostly the k-mesh's noise.", "At In2 the asymmetry comes out as 0.00, with Vzz along c, and 115In's coupling and highest NQR line as 0.422 and 0.07 MHz. Only Vzz is given as a value, and it shows only that the gradient is near zero, since in a metal so small a one may be mostly the k-mesh's noise."]}, "run_times": {"this_property": ["r²SCAN single point with electric field gradients, 2 runs (14 atoms): 10 s (288 k-points) and 11 s (486 k-points) on 16 vCPUs (AMD EPYC).", "r²SCAN single point (14 atoms, 288 k-points): 12 s on 16 vCPUs (AMD EPYC).", "Together these used 8.8 vCPU-minutes."]}}